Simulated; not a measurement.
{"material": "amorphous SiO₂/largely crystalline HfO₂ with an oxide layer of 50% Ca and 50% U", "family": "dipole layers between amorphous silica and largely crystalline hafnia", "design": {"dopant": "U", "codopant": "Ca", "share": 50}, "added_cations_1e14_per_cm2": {"Ca": 3.63, "U": 3.63}, "method": "Learned potentials made this structure. NEP89 quenched the two films, and PET-MAD relaxed them, and then, with every mass set to 25 u, melted the middle of the stack at 5000 K, held it at 3200 K for 4.5 ps, cooled it to 1400 K in 9 ps and then to 100 K, and relaxed it. r²SCAN at 500 eV (PAW, Γ point, dipole correction) then relaxed it for up to 12 steps, towards 0.12 eV/Å. Atoms tagged 0 stayed where the potentials put them, and those tagged 2 moved as one body. The undoped stacks' and crystalline oxides' values were calculated beforehand in the DFT code, with the same PAW files. A threshold shift is the vacuum step of a blank, which is the same stack with a layer of HfO₂, less this stack's.", "check_against_measurements": "This method missed its check: for six elements, differences between mean shifts were 0.32 V off, where 0.25 was allowed and predicting no change gives 0.44. That supports a large change's direction, and not its size. The other quantities are unchecked. No measured shift was compared for Ca. No measured shift was compared for U.", "limits": "There is no silicon channel, gate metal or fixed charge, and the layer was put at the interface by hand. The potentials have no explicit long-range electrostatics. PET-MAD's energies favour large dipoles more than r²SCAN's do, so it probably exaggerates differences between layers. The slab's free faces can set its gap. The melt's height is fixed by an assumed volume for each oxide, which the added thickness mostly repeats.", "note": "This is one small glass. Its step scatters from glass to glass by 0.6 to 1.2 V, depending on the layer, so only the mean of many is a prediction. A state's shares are as the DFT code divides it among the atoms, and another division would give other shares.", "zero_of_the_shifts": "The blank only adds HfO₂ to HfO₂, which should shift nothing, yet its vacuum step lies 0.26 ± 0.05 V from that of the stack with no layer, for an unknown cause. So the zero of these shifts is unsure by about that much, and those from the blank were mostly more negative than the measured ones.", "threshold_shift_of_all_cells_V": {"mean": -0.321, "standard_error": 0.074, "cells": 124, "mean_from_the_stack_with_no_layer": -0.041}, "r2SCAN": {"vacuum_step_hafnia_less_silica_eV": -0.083, "slab_gap_eV": 0.848, "highest_filled_state_shares": {"O": 0.95, "Si": 0.0, "Hf": 0.04, "Ca": 0.01, "U": 0.0}, "lowest_empty_state_shares": {"O": 0.11, "Si": 0.0, "Hf": 0.0, "Ca": 0.0, "U": 0.89}, "threshold_shift_V": -1.771, "largest_force_left_eV_per_angstrom": 1.187, "dopants": {"Ca": {"effective_coordination_number": 5.33, "oxygen_bond_angstrom": 2.331, "share_of_its_oxygens_on_Si": 0.19, "share_of_its_oxygens_on_Hf": 0.71}, "U": {"effective_coordination_number": 4.88, "oxygen_bond_angstrom": 2.042, "share_of_its_oxygens_on_Si": 0.43, "share_of_its_oxygens_on_Hf": 0.33}}, "Si_O_Si_bridges": 43, "oxygens_on_one_Si": 10, "O_O_bonds": 0}, "structure_from_the_learned_potentials": {"cell_angstrom": [10.5, 10.5, 30.0], "elements": "O O O O O O O O O O Si O O Si O Si O Si Si Si O O Si O Si Si O O O O O O O O O Si Si Si Si O O O O Si Si Si Si O O O O O O Si O Si Si Si O Si Si O O O Si O O O O O O O Hf O O Hf O O O Hf Hf O Hf O Hf Hf Hf Hf O Hf O O Hf O O O Hf Hf Hf O O O O O O O O O O O O Hf Hf O Hf Hf O O O Hf O O Hf O O O O O Hf O O O O O O Hf O O Hf O O O O Hf Ca Ca O O O U O O O O U O O U O O O Ca Ca O O O U O", "tags": "000000101001100110010111001110000001011111110011010100101011101010111111111211222211112211212122112222211112221211221211111121212122122122112222111111111111111111111111", "positions_angstrom": [[5.554, 1.892, 6.421], [6.562, 4.452, 5.912], [10.26, 9.547, 7.858], [0.335, 1.472, 8.977], [4.855, 10.169, 7.785], [3.696, 0.195, 5.444], [7.152, 3.491, 12.421], [0.95, 10.071, 5.531], [2.158, 1.479, 16.424], [6.982, 8.707, 7.886], [5.445, 3.518, 6.715], [2.769, 9.604, 12.206], [4.747, 1.114, 11.466], [2.313, 3.588, 6.348], [0.058, 5.784, 8.124], [3.432, 6.848, 9.404], [1.007, 4.859, 10.32], [0.138, 5.9, 6.509], [1.889, 1.726, 8.58], [3.82, 9.216, 13.4], [4.656, 7.613, 8.69], [2.885, 5.556, 8.514], [1.702, 7.257, 13.543], [7.995, 3.768, 9.864], [2.177, 0.62, 5.905], [10.296, 10.442, 9.187], [9.151, 2.069, 11.551], [2.415, 1.795, 12.369], [9.38, 4.786, 11.832], [8.821, 9.131, 5.828], [3.919, 3.954, 6.257], [5.776, 3.847, 8.305], [0.394, 7.495, 6.159], [2.238, 0.575, 7.513], [6.264, 9.827, 5.645], [5.666, 10.311, 11.521], [7.304, 8.705, 6.273], [3.502, 2.092, 11.209], [1.351, 5.85, 9.095], [0.174, 3.877, 15.39], [8.803, 0.042, 9.858], [6.075, 5.381, 10.327], [5.262, 9.247, 12.671], [4.759, 5.049, 11.246], [7.601, 5.665, 6.355], [6.919, 4.729, 9.109], [8.595, 0.521, 11.407], [3.776, 10.335, 14.568], [7.612, 5.646, 7.977], [1.862, 7.388, 9.534], [9.173, 5.46, 5.908], [1.723, 5.976, 14.566], [2.057, 3.175, 7.896], [10.387, 9.056, 6.315], [0.729, 10.025, 10.504], [5.102, 0.3, 6.301], [6.141, 4.049, 13.574], [5.566, 8.991, 8.651], [2.13, 7.964, 16.652], [1.405, 4.351, 14.464], [8.419, 3.538, 11.422], [7.103, 7.134, 5.818], [5.108, 5.057, 12.82], [1.957, 2.213, 5.482], [0.473, 5.104, 11.822], [1.336, 4.87, 5.998], [5.771, 9.488, 10.145], [1.097, 4.087, 12.895], [4.031, 3.618, 11.003], [3.815, 6.32, 10.896], [2.874, 1.608, 9.811], [7.087, 0.442, 11.874], [4.82, 2.94, 19.195], [3.096, 1.711, 19.063], [8.427, 4.398, 20.562], [1.415, 7.246, 23.023], [6.583, 6.859, 18.963], [8.716, 3.136, 17.087], [8.415, 5.88, 24.499], [10.165, 4.581, 24.128], [4.917, 1.996, 23.026], [4.917, 5.877, 24.495], [9.948, 5.187, 16.902], [8.45, 1.469, 20.793], [1.495, 3.027, 19.331], [8.344, 8.023, 18.881], [6.663, 9.829, 24.125], [6.668, 4.584, 24.126], [7.04, 7.918, 14.431], [6.555, 0.416, 20.429], [6.664, 8.357, 22.733], [10.262, 4.176, 18.83], [1.414, 1.995, 23.027], [1.365, 6.915, 20.824], [1.414, 8.686, 24.548], [8.413, 0.628, 24.503], [4.962, 8.248, 19.203], [10.333, 0.415, 20.423], [10.163, 9.831, 24.126], [3.166, 3.106, 22.742], [10.165, 3.107, 22.74], [8.412, 8.686, 24.545], [4.918, 3.437, 24.552], [9.951, 6.694, 18.575], [1.451, 9.77, 20.59], [4.883, 6.984, 20.899], [5.439, 2.775, 14.356], [4.912, 0.627, 24.498], [10.165, 8.356, 22.736], [3.165, 8.358, 22.736], [4.886, 4.432, 20.673], [8.414, 7.245, 23.021], [3.15, 5.609, 20.43], [0.543, 0.787, 14.214], [4.914, 7.245, 23.021], [3.166, 4.581, 24.128], [1.368, 1.806, 20.942], [1.416, 5.876, 24.496], [4.928, 9.68, 20.773], [6.636, 5.502, 20.41], [8.476, 7.002, 20.832], [6.58, 4.07, 18.843], [10.186, 5.647, 20.39], [3.411, 9.471, 18.792], [8.416, 3.438, 24.553], [7.762, 5.56, 17.184], [10.162, 5.828, 22.54], [6.678, 1.662, 18.884], [8.415, 1.994, 23.028], [9.308, 6.503, 15.455], [1.414, 3.434, 24.556], [3.158, 0.579, 22.541], [0.832, 8.581, 13.808], [3.165, 5.83, 22.542], [10.161, 0.578, 22.543], [3.194, 0.205, 20.381], [4.915, 8.685, 24.549], [6.662, 0.579, 22.542], [8.396, 2.928, 19.106], [4.951, 1.728, 20.865], [1.412, 0.626, 24.5], [6.667, 5.829, 22.538], [6.668, 3.108, 22.739], [3.164, 9.832, 24.126], [1.395, 8.274, 18.908], [9.26, 8.599, 14.536], [6.824, 9.367, 19.214], [4.762, 2.361, 17.041], [8.159, 8.39, 16.883], [3.262, 6.505, 16.631], [9.657, 9.43, 19.32], [5.064, 7.681, 16.897], [3.156, 4.177, 18.879], [9.379, 10.09, 12.481], [7.109, 6.822, 15.924], [6.898, 4.895, 14.706], [4.543, 5.158, 16.396], [3.714, 1.844, 15.424], [3.362, 6.85, 18.854], [10.37, 1.654, 18.783], [3.295, 7.699, 13.767], [6.585, 3.582, 16.515], [10.403, 1.813, 16.33], [0.964, 6.603, 12.228], [1.46, 5.446, 17.072], [2.764, 3.584, 14.82], [1.008, 0.095, 12.517], [1.412, 4.437, 20.743]]}, "structure_after_r2SCAN": {"cell_angstrom": [10.5, 10.5, 30.0], "elements": "O O O O O O O O O O Si O O Si O Si O Si Si Si O O Si O Si Si O O O O O O O O O Si Si Si Si O O O O Si Si Si Si O O O O O O Si O Si Si Si O Si Si O O O Si O O O O O O O Hf O O Hf O O O Hf Hf O Hf O Hf Hf Hf Hf O Hf O O Hf O O O Hf Hf Hf O O O O O O O O O O O O Hf Hf O Hf Hf O O O Hf O O Hf O O O O O Hf O O O O O O Hf O O Hf O O O O Hf Ca Ca O O O U O O O O U O O U O O O Ca Ca O O O U O", "tags": "000000101001100110010111001110000001011111110011010100101011101010111111111211222211112211212122112222211112221211221211111121212122122122112222111111111111111111111111", "positions_angstrom": [[5.554, 1.892, 6.421], [6.562, 4.452, 5.912], [10.26, 9.547, 7.858], [0.335, 1.472, 8.977], [4.855, 10.169, 7.785], [3.696, 0.195, 5.444], [7.257, 3.587, 12.353], [0.95, 10.071, 5.531], [2.64, 2.158, 16.89], [6.982, 8.707, 7.886], [5.445, 3.518, 6.715], [2.896, 9.716, 12.401], [4.648, 1.137, 11.577], [2.313, 3.588, 6.348], [0.058, 5.784, 8.124], [3.46, 6.825, 9.427], [1.055, 4.865, 10.295], [0.138, 5.9, 6.509], [1.889, 1.726, 8.58], [3.989, 9.376, 13.601], [4.656, 7.613, 8.69], [2.92, 5.549, 8.516], [1.962, 7.182, 13.595], [8.07, 3.829, 9.805], [2.177, 0.62, 5.905], [10.296, 10.442, 9.187], [9.219, 2.192, 11.463], [2.119, 1.747, 12.102], [9.437, 4.944, 11.769], [8.821, 9.131, 5.828], [3.919, 3.954, 6.257], [5.776, 3.847, 8.305], [0.394, 7.495, 6.159], [2.238, 0.575, 7.513], [6.264, 9.827, 5.645], [5.658, 10.386, 11.533], [7.304, 8.705, 6.273], [3.419, 2.091, 11.186], [1.379, 5.853, 9.068], [0.535, 3.791, 15.412], [8.812, 0.084, 9.845], [6.071, 5.329, 10.35], [5.392, 9.366, 12.763], [4.777, 5.034, 11.311], [7.601, 5.665, 6.355], [6.919, 4.729, 9.109], [8.593, 0.681, 11.346], [4.002, 10.547, 14.734], [7.612, 5.646, 7.977], [1.892, 7.38, 9.532], [9.173, 5.46, 5.908], [2.115, 5.806, 14.509], [2.057, 3.175, 7.896], [10.387, 9.056, 6.315], [0.738, 9.95, 10.471], [5.102, 0.3, 6.301], [6.344, 4.118, 13.576], [5.566, 8.991, 8.651], [2.828, 7.659, 16.752], [1.623, 4.226, 14.316], [8.516, 3.662, 11.358], [7.103, 7.134, 5.818], [5.216, 5.066, 12.878], [1.957, 2.213, 5.482], [0.552, 5.155, 11.794], [1.336, 4.87, 5.998], [5.703, 9.532, 10.159], [1.05, 4.053, 12.836], [3.964, 3.633, 11.13], [3.852, 6.315, 10.928], [2.988, 1.635, 9.71], [7.067, 0.621, 11.743], [5.481, 2.424, 19.309], [3.792, 1.162, 19.115], [9.102, 3.841, 20.543], [2.05, 6.684, 23.111], [7.262, 6.337, 19.005], [8.911, 2.033, 17.1], [9.05, 5.318, 24.587], [10.8, 4.019, 24.216], [5.553, 1.435, 23.114], [5.553, 5.315, 24.583], [10.71, 5.154, 17.006], [9.06, 0.934, 20.864], [2.153, 2.449, 19.217], [8.969, 7.571, 19.135], [7.298, 9.267, 24.213], [7.303, 4.022, 24.214], [7.816, 7.926, 14.624], [7.146, -0.11, 20.579], [7.299, 7.795, 22.821], [10.847, 3.691, 18.553], [2.05, 1.433, 23.115], [2.04, 6.347, 20.904], [2.049, 8.124, 24.636], [9.048, 0.066, 24.59], [5.612, 7.719, 19.371], [10.976, -0.04, 20.53], [10.798, 9.269, 24.214], [3.801, 2.544, 22.829], [10.801, 2.545, 22.828], [9.047, 8.124, 24.633], [5.554, 2.875, 24.64], [10.628, 6.293, 18.734], [2.087, 9.274, 20.697], [5.525, 6.419, 20.974], [5.778, 2.788, 14.383], [5.547, 0.066, 24.586], [10.8, 7.794, 22.824], [3.8, 7.796, 22.824], [5.563, 3.895, 20.748], [9.05, 6.683, 23.108], [3.78, 5.067, 20.476], [0.668, 0.477, 14.383], [5.549, 6.683, 23.109], [3.802, 4.019, 24.216], [2.034, 1.314, 20.955], [2.051, 5.314, 24.584], [5.54, 9.12, 20.929], [7.308, 4.95, 20.453], [9.09, 6.443, 20.938], [7.222, 3.578, 18.821], [10.814, 5.056, 20.444], [4.089, 8.925, 18.921], [9.051, 2.876, 24.64], [8.556, 5.087, 17.022], [10.798, 5.266, 22.628], [7.203, 1.137, 19.069], [9.05, 1.432, 23.115], [9.998, 6.537, 15.593], [2.05, 2.873, 24.643], [3.793, 0.017, 22.629], [1.007, 8.471, 13.819], [3.8, 5.268, 22.629], [10.796, 0.017, 22.63], [3.833, -0.308, 20.49], [5.55, 8.123, 24.637], [7.298, 0.017, 22.629], [8.964, 2.285, 19.077], [5.534, 1.186, 20.992], [2.047, 0.064, 24.588], [7.302, 5.267, 22.626], [7.303, 2.546, 22.826], [3.799, 9.27, 24.214], [2.072, 7.779, 19.066], [9.82, 8.897, 15.198], [7.437, 8.845, 19.384], [5.462, 1.959, 17.086], [8.768, 8.093, 17.146], [3.881, 6.124, 16.599], [10.305, 8.947, 19.487], [5.8, 7.035, 16.803], [3.824, 3.652, 18.949], [9.409, 10.316, 12.464], [7.887, 6.607, 15.957], [7.214, 4.903, 14.67], [4.69, 4.394, 16.255], [4.134, 2.143, 15.632], [4.065, 6.309, 18.87], [10.914, 1.184, 18.855], [3.49, 7.806, 13.874], [7.265, 3.297, 16.47], [10.897, 1.722, 16.395], [1.217, 6.561, 12.258], [2.175, 5.126, 17.137], [2.937, 3.273, 14.366], [1.004, -0.049, 12.514], [1.971, 3.876, 20.632]]}, "run_times": ["melt and quench of 2 cells with the learned potential PET-MAD, 64 runs (168 atoms): 3,967 to 7,503 s each on 4 vCPUs (AMD EPYC).", "r²SCAN relaxation, 128 runs (168 atoms): 435 to 2,648 s each on 16 vCPUs (AMD EPYC, Intel Xeon).", "HSE06 single point, 4 runs (168 atoms): 721 to 2,052 s each on 16 vCPUs (AMD EPYC, Intel Xeon)."]}